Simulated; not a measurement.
{"formula": "Sn2P2O7", "space_group": "P2_1/c", "property": "lattice thermal conductivity", "of": {"temperature_K": 300}, "method": {"name": "harmonic phonons by finite displacements in r²SCAN", "program": "Our DFT code for the forces and phonopy 4.13 for the interpolation, with our own scripts for the force constants and sums", "known_error": "In our tests of r²SCAN, 11 of 136 crystals with a measured structure had an imaginary mode, and in 7 crystals whose lowest mode was at 20i to 73i cm⁻¹, VASP's lay within 9 cm⁻¹ of it."}, "notes": ["The values leave out spin–orbit coupling.", "The remaining notes are on the crystal's structure and ground state.", "The gap in r²SCAN is typically 20 to 30% too narrow, by our tests."], "caution": "Some of these results are doubtful; see the notes after them.", "values": {"conductivity_W_per_m_K": null}, "structure": {"cell": {"a": 5.227, "b": 9.661, "c": 7.443, "beta": 115.21}, "sites": [["Sn", "4e", 0.3535, 0.1178, 0.6408], ["P", "4e", 0.116, 0.6079, 0.3917], ["O", "2a", 0, 0, 0], ["O", "4e", 0.0846, 0.2302, 0.171], ["O", "4e", 0.1033, 0.5367, 0.2047], ["O", "4e", 0.4147, 0.6454, 0.5359]], "relaxed_in": "r²SCAN", "starting_structure": "a calculated one from the Materials Project"}, "ground_state": {"method": "r²SCAN", "program": "our DFT code", "energy_above_hull_meV_per_atom": 16, "magnetic_order": "none"}, "notes_on_the_results": {"notes": ["No conductivity was calculated, since the Boltzmann equation needs every phonon to be real.", "There are imaginary modes at 8 of the 8 wavevectors that were calculated. The lowest calculated mode is 88i cm⁻¹ at Γ. It has 98% of its kinetic energy on O. O moves furthest. So the crystal would distort at 0 K, unless zero-point motion prevents it. Heat can make such a structure stable, which harmonic phonons can't show.", "The remaining notes are on the crystal's structure and ground state.", "The crystal lies 16 meV per atom above another structure of this formula, a measured one (COD 4000542) in space group P-1."]}, "run_times": {"this_property": ["Our DFT code, r²SCAN single point (22 atoms, 48 k-points): 24 s on 4 vCPUs (AMD EPYC).", "Our DFT code, r²SCAN single point, 158 runs: from 10 s (22 atoms, 48 k-points) to 58 s (44 atoms, 24 k-points) on 16 vCPUs, summing to 59 min.", "Our DFT code, r²SCAN DFPT permittivity and Born charges with their ground state (22 atoms, 36 k-points, further k-points of its own for the field's response): 53 s on 16 vCPUs (Intel Xeon).", "phonopy, phonon spectrum and thermal properties from given force constants (22 atoms): 8 s on 4 vCPUs (AMD EPYC).", "phonopy, phonon density of states from given force constants (22 atoms): 3 s on 4 vCPUs (AMD EPYC).", "Together these used 16 vCPU-hours."]}}